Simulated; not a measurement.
{"formula": "FeSi", "space_group": "P2_13", "property": "the elastic constants, and the bulk, shear and Young's moduli", "method": {"name": "small strains, starting from the crystal as relaxed in rVV10", "program": "VASP 6.6.1", "run_in": "rVV10", "as_run": ["VASP strained the relaxed crystal, in rVV10."], "in_general": "The cell is strained slightly along each independent direction, its atoms are relaxed, and the elastic constants are read from the stresses, in the ground state's own method and magnetic order. The moduli are Hill's means for a dense polycrystal at 0 K. They say how a perfect crystal gives at first, and nothing of when it yields or breaks. Our DFT code, VASP or ABINIT gives the forces and stresses, and our own scripts fit the constants to them. Outside our DFT code they also relax the atoms, and they correct VASP's stress for its cutoff."}, "notes": ["VASP strained the relaxed crystal, in rVV10."], "structure": {"cell": {"a": 4.466}, "sites": [["Fe", "4a", 0.1136, 0.1136, 0.1136], ["Si", "4a", 0.4092, 0.4092, 0.4092]], "relaxed_in": "rVV10", "starting_structure": "a calculated one from the Materials Project"}, "values": {"bulk_modulus_in_GPa": 212, "shear_modulus_in_GPa": 140, "Young's_modulus_in_GPa": 344}, "notes_on_the_results": {"notes": ["Elastic constants in GPa (atoms relaxed under strains of about 1%): C₁₁ = 378, C₁₂ = 129, C₄₄ = 152.", "A polycrystal, by Hill's mean: bulk modulus 212 GPa, shear modulus 140 GPa, Young's modulus 344 GPa, Poisson's ratio 0.23."]}, "run_times": {"this_calculation": ["The learned potential PET-OMat, finite-difference Hessian to precondition DFT's relaxation, 2 runs (8 atoms): 9 s each on 4 vCPUs (AMD EPYC).", "VASP, rVV10 relaxation in a fixed cell for the elastic constants, 2 runs (8 atoms, 15×15×15 k-mesh, 3 steps): 28 min each on 16 vCPUs (Intel Xeon).", "Together these used 15 vCPU-hours."]}}